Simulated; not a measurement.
{"formula": "Pt6Cu2Al", "space_group": "P4_2/mnm", "property": "optical response and colour of a metal", "method": {"name": "r²SCAN", "program": "dft", "known_error": "In our tests on 21 metals, its reflectance near 633 nm missed the measured one by 4 percentage points in the median, but by 19 to 28 in copper, TiN and AuAl₂, and in an earlier test by 38 in VN."}, "notes": ["The spectrum is that of independent particles, without local fields or spin–orbit coupling. The free electrons' damping isn't calculated, but taken as 0.1 eV. The transitions between bands are smeared by 0.1 eV, and their lifetimes, which would smooth peaks and dips, are left out.", "A reflectance is a flat surface's at normal incidence, and the colour is that of its mirror reflection in daylight. They and ε are means over polarisations. The film is free-standing and has that mean ε, and the sunlight is AM1.5G. The sphere is far smaller than the wavelength, and a value for a range is a mean over photon energy.", "r²SCAN puts the filled d bands of Cu too high, so any transitions from them begin too low, in a true metal by some tenths of an eV.", "The lowest plasmon is taken as the first energy at which ε₁ rises through zero with an ε₂ under 2, or under 5 if that zero is sharp."], "structure": {"cell": {"a": 8.073, "c": 3.921}, "sites": [["Pt", "4f", 0.3549, 0.3549, 0], ["Pt", "8i", 0.0103, 0.3245, 0], ["Cu", "4g", 0.3182, 0.6818, 0], ["Al", "2a", 0, 0, 0]], "relaxed_in": "r²SCAN", "starting_structure": "a calculated one from the Alexandria database"}, "values": {"unscreened_plasma_energy_of_free_electrons_eV": 4.08, "least_unscreened_plasma_energy_over_polarisations_eV": 3.97, "polarisation_of_plasmon_and_onset": "none, as they are those of the mean ε", "lowest_plasmon_eV": null, "interband_onset_eV": null, "reflectance_percent": {"450 nm": 61, "550 nm": 66, "633 nm": 69, "650 nm": 70}, "permittivity_at_633_nm": {"ε1": -14, "ε2": 23}, "interband_ε2": {"0.5 eV": 156, "0.75 eV": 93, "1 eV": 62, "1.25 eV": 49, "1.5 eV": 36, "2 eV": 22, "3 eV": 12, "5 eV": 5.5}, "plasmonic_quality_−ε1/ε2_at_633_nm": 0.63, "colour_CIELAB": {"L*": 85, "a*": 0, "b*": 5, "C*": 5}, "sunlight_absorbed_by_an_opaque_piece_percent": 30, "daylight_through_a_10_nm_film_percent": 21, "width_of_hyperbolic_range_eV": 0.0, "absorption_of_a_small_sphere_in_water_um2_per_um3": {"400 to 700 nm": 15, "700 to 1350 nm": 3.0}, "mean_interband_ε2_from_800_to_2500_nm": 72}, "ground_state": {"method": "r²SCAN", "program": "dft", "energy_above_hull_meV_per_atom": 3, "magnetic_order": "none"}, "notes_on_the_results": {"notes": ["The free electrons' plasma energy is 4.08 eV (4.1 across c and 4.0 along c). The mean ε₁ first rises through zero at 5.59 eV, but with an ε₂ of 4.9 that is too damped to count as a plasmon. With such a loss a zero counts only if its width is under a fifth of its energy, and this one's width is 4.60 eV. The mean ε has no plasmon up to 24 eV.", "The mean ε₂ of the transitions between bands is already over 1 at 0.3 eV, the lowest energy that is looked at, so no onset is given.", "At 633 nm, depending on the polarisation, it reflects 68% across c and 72% along c, a contrast of 4 points.", "The absorption of a small sphere of it in water has no strong, clear peak between 0.5 and 5 eV, but rises to 80 μm² per μm³ by 5 eV. The sphere's plasmon needs ε₁ near −3.5 and a small ε₂.", "From 7.23 eV to 8 eV, the highest that is looked at, ε₁ is negative for one polarisation and positive for another, and that is the widest of several such stretches. But to count as hyperbolic it has to be larger in size than ε₂ in both, and no such range is 0.05 eV wide. Within that stretch it comes nearest at 7.60 eV, where ε is 0.46 + 5.0i across c and −0.19 + 5.1i along c."]}, "run_times": {"this_property": ["r²SCAN single point with independent-particle optics (18 atoms, 224 k-points, 112-point k-mesh for the optics, 290 bands, k·p interpolation between the k-points): 4.1 min on 4 vCPUs (Intel Xeon)."]}}